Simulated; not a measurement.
{"material": "amorphous Si₆₀Y₄₀ oxynitride with 36% N", "family": "silicate, aluminate and oxynitride glasses", "design": {"Al": 0, "Mg": 0, "Sr": 0, "La": 0, "Y": 40, "Sc": 0, "Ta": 0, "Ti": 0, "nitrogen": 36}, "nominal_atomic_percent": {"Si": 23.76, "Y": 15.84, "O": 38.66, "N": 21.75}, "method": "A learned potential (a NEP fitted to r²SCAN) cooled 16 melts of about 399 atoms from 3988 K at 7 K/ps in LAMMPS. Anions were kept from pairing in the melts, and any percentage of N in the name is of the anions. The densities and neighbours are the potential's, at 300 K, over the 16 that stayed amorphous. The mean coordination counts the anions around a cation, which lie within 2.1 Å of Si and 3 Å of Y, or 0.1 Å more for nitrogen. The neighbours are counted in the same way. The rest are means over small cells, which the potential quenched faster. r²SCAN in the DFT code relaxed the atoms without spin, in a cell whose volume the potential had set, and HSE06 was run on the result. A gap lies between a cell's highest filled and lowest empty levels at Γ, so tail and defect states count. The formation energy is from the elements' crystals and O₂ and N₂ molecules, with no correction. The quench is many orders of magnitude faster than any real melt's, and the glass has no hydrogen or pores, so a deposited film may be denser or lighter. This composition may crystallise, unmix or lose nitrogen when it is really melted.", "check_against_measurements": {"summary": "This method's density was compared with 56 measurements on bulk silicate, aluminate and oxynitride glasses, of which 23 were new after the potential's last refit. It was 4% low on average and 11% low at worst, in the only glass with Ta, and a change between two glasses was off by 3.7% (root mean square). Only one glass had Ti, and every one with nitrogen also had Mg, Sr, Sc, Y or La. The number density is the same quantity over the known mean mass, so it has the same errors. No deposited film was compared, and nor was any gap, formation energy or coordination number.", "properties": {"density": {"bar": "met", "least_change_taken_as_resolved": "8%"}, "number density": {"bar": "met", "least_change_taken_as_resolved": "8%"}}}, "density_g_per_cm3": {"mean": 3.841, "standard_error": 0.008}, "atoms_per_nm3": {"mean": 77.142, "standard_error": 0.155}, "mean_coordination": {"mean": 5.041, "standard_error": 0.009}, "formation_energy_ev_per_atom": {"mean": -2.562, "standard_error": 0.021}, "r2scan_gap_ev": {"mean": 3.514, "standard_error": 0.123}, "hse06_gap_ev": {"mean": 4.398, "standard_error": 0.129}, "each_glass_density_g_per_cm3": [3.885, 3.835, 3.818, 3.859, 3.87, 3.805, 3.798, 3.811, 3.832, 3.843, 3.857, 3.789, 3.895, 3.882, 3.833, 3.84], "neighbours": {"Si": {"O": {"number": 1.986, "distance_angstrom": 1.658}, "N": {"number": 2.017, "distance_angstrom": 1.725}}, "Y": {"O": {"number": 4.626, "distance_angstrom": 2.38}, "N": {"number": 1.971, "distance_angstrom": 2.51}}}, "small_cells": {"asked": 6, "relaxed": 6, "with_hse06": 6, "whose_relaxation_ended_early": 0, "with_crystalline_order": 0}, "run_times": ["a learned potential's quench at 7 K/ps in LAMMPS, 4 melts to a run, 4 runs (399 atoms): 2,966 to 3,333 s each on 4 vCPUs (AMD EPYC, Intel Xeon).", "a learned potential's quench of 6 small cells in LAMMPS (78 atoms): 165 s on 4 vCPUs (AMD EPYC).", "r²SCAN relaxation, 6 runs (78 to 81 atoms): 28 to 60 s each on 16 vCPUs (AMD EPYC, Intel Xeon).", "r²SCAN single point, 6 runs (78 to 81 atoms): 7 to 26 s each on 16 vCPUs (AMD EPYC, Intel Xeon).", "HSE06 single point, 6 runs (78 to 81 atoms): 14 to 28 s each on 16 vCPUs (AMD EPYC, Intel Xeon)."]}